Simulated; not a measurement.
{"formula": "TlTaS3", "space_group": "Pnma", "property": "point defect", "of": {"defect": "Tl on S's site", "site": ["S", "4c", 0.3082, 0.25, 0.5]}, "method": {"name": "DD-RSH-CAM supercell at one k-point, with the atoms held where r²SCAN left them after a search in PBEsol, and corrected for its size", "program": "VASP 6.6.1, with our DFT code for the band gap and the permittivities, and pydefect 0.10.1 for the correction"}, "notes": ["VASP then ran DD-RSH-CAM on four of the defect's structures and on the perfect cell, with the atoms held. Those are the states that were stable in r²SCAN or might become so, and the hybrid hasn't tested any other charge. The valence-band top is the perfect cell's highest level, moved by r²SCAN's step from its k-point to the true top, and the gap of 1.2 eV is DD-RSH-CAM's by our DFT code. These values leave out spin–orbit coupling, which hardly changes the ground state's gap. DD-RSH-CAM's share of exact exchange falls from 100% at short range to 11% at long range, which is the inverse of the crystal's electronic permittivity, and is half way between at 0.4 Å. Where a band edge is made of d levels whose shell isn't full, DD-RSH-CAM's gap can be far too wide: by 1 to 3 eV in the monoxides from MnO to NiO (Liu et al., 2020, J. Phys.: Condens. Matter 32, 015502). In our tests it is 0.7 eV too wide in TiO₂, whose shell is empty, and in LiCoO₂, whose cobalt has no moment, it is 6.5 eV where HSE06 gives 4.2."], "caution": "Some of these results are doubtful; see the notes after them.", "structure": {"cell": {"a": 9.34, "b": 3.519, "c": 14.456}, "sites": [["Tl", "4c", 0.0253, 0.25, 0.1726], ["Ta", "4c", 0.3389, 0.25, 0.9305], ["S", "4c", 0.2461, 0.25, 0.7875], ["S", "4c", 0.3082, 0.25, 0.5], ["S", "4c", 0.479, 0.25, 0.0982]], "relaxed_in": "r²SCAN", "starting_structure": "a measured one from the Crystallography Open Database"}, "values": {"host_band_gap_eV": 1.16, "further_charges_may_be_stable": true}, "ground_state": {"method": "r²SCAN", "program": "our DFT code", "energy_above_hull_meV_per_atom": 0, "magnetic_order": "none"}, "notes_on_the_results": {"notes": ["Charges from +3 to −3 were calculated, in a supercell of 60 atoms whose images lie 10.0 Å apart. There, at one mean-value k-point, away from Γ, VASP relaxed 22 defect structures with PBEsol, and then, with r²SCAN, the best at each charge that the defect held. A relaxation stops, often at its first step in the second functional, once it is predicted to gain under 4 meV more in the first or 8 meV in the second, and that gain is counted. One that runs out of steps may have up to 50 meV left. The size correction (after Kumagai and Oba) uses a static permittivity of 20 to over 200 by axis. Of three sites it is on the one that is lowest at a charge of −3, by 0.04 and 0.13 eV in PBEsol. Its other charges were started only there, and on another site its levels may differ.", "A carrier that is widely spread in r²SCAN isn't shown to be localised in the hybrid. In so small a cell its exchange with itself and the size correction then make its level too deep, so that isn't settled.", "As the Fermi level rises through the gap, the defect's charge seems to go from +3 to +2, then +1, then 0. (+3/+2) lies 0.64 eV above the valence-band top and 0.52 eV below the conduction-band bottom. (+2/+1) isn't settled, and came out 0.99 eV above the valence-band top and 0.17 eV below the conduction-band bottom. (+1/0) isn't settled: at a charge of 0, not every starting structure settled in the search for a distortion that traps its electron. It isn't known whether the defect can turn negative.", "Counting from the valence-band top, the study from r²SCAN's energies, in HSE06's gap of 1.1 eV, has (+3/+2) at 0.64 eV; (+2/+1) not settled; (+1/0) not settled. That puts (+3/+2) 0.46 eV below HSE06's conduction-band bottom. Not all of that study's levels are settled.", "At a charge of +1, it has 7 S at 3.15 to 3.73 Å, 3 Tl at 3.22 to 3.74 Å and 2 Ta at 3.31 Å, where S had 2 Ta at 2.45 Å, 3 Tl at 3.22 to 3.43 Å and 3 S at 3.39 to 3.52 Å, and lies 0.7 Å off the site. At a charge of +2, with one unpaired electron and 89% of the atoms' spin on three Ta, it has 3 Tl at 3.21 to 3.69 Å, 6 S at 3.23 to 3.68 Å and 2 Ta at 3.36 Å, where S had 2 Ta at 2.45 Å, 3 Tl at 3.22 to 3.43 Å and 2 S at 3.52 Å, and lies 0.8 Å off the site, and one Tl atom has moved 0.7 Å away from the defect's site. At a charge of +3, it has 6 S at 3.18 to 3.66 Å, 3 Tl at 3.22 to 3.65 Å and 2 Ta at 3.43 Å, where S had 2 Ta at 2.45 Å, 3 Tl at 3.22 to 3.43 Å and 2 S at 3.52 Å, and lies 0.8 Å off the site, and one Tl atom has moved 0.7 Å away from the defect's site.", "These further numbers aren't settled. By DD-RSH-CAM's own states, at +3, +2, +1 and 0, (+1/0) lies 0.10 eV inside the conduction band.", "No charge more positive than +3 was calculated, though it may reach one, so a level may be missing. Only the nearest neighbours are listed, so longer bonds may be left out.", "The study in r²SCAN has these doubts, which the hybrid hasn't tested. A separate search, for the crystal's doping limits, found this defect lower, with a formation energy at the valence-band top of −2.01 eV at a charge of +3, though perhaps on another site. So a stable charge or a level may be missing or wrong here.", "The remaining notes are on the crystal's structure and ground state.", "Without spin–orbit coupling, a narrow gap in r²SCAN of a compound of Sb, Te, Hg or Tl can be too wide as well as too narrow."], "on_the_method": {"known_error": "This sort of defect wasn't checked systematically, but donors' levels deeper than 0.1 eV were 0.4 eV from measured ones on average, and anion vacancies' 0.2 eV."}}, "run_times": {"this_property": ["Our DFT code, r²SCAN DFPT permittivity and Born charges with their ground state (20 atoms, 84 k-points, 384-point k-mesh for the density and further k-points of its own for the field's response): 3.4 min on 16 vCPUs (AMD EPYC).", "Our DFT code, RPA@r²SCAN dielectric matrix at one q-point with its ground state (20 atoms, 3 k-points, 1,982 empty bands, 150 eV screening cutoff): 1.9 min on 16 vCPUs (Intel Xeon).", "Our DFT code, DD-RSH-CAM single point, 2 runs (20 atoms, 32 k-points): 64 s to 1.7 min each on 32 vCPUs (AMD EPYC).", "Our DFT code, DD-RSH-CAM's screened stand-in single point with band energies (20 atoms, 32 k-points, bands at 3 k-points): 2.8 min on 32 vCPUs (AMD EPYC).", "Our DFT code, r²SCAN single point (20 atoms, 20 k-points): 9 s on 4 vCPUs (AMD EPYC).", "Our DFT code, r²SCAN single point (20 atoms, 84 k-points): 19 s on 4 vCPUs (AMD EPYC).", "Our DFT code, HSE06 single point with band energies (20 atoms, 32 k-points, bands at 3 k-points): 2.1 min on 32 vCPUs (AMD EPYC).", "Our DFT code, HSE06 single point (20 atoms, 32 k-points): 93 s on 32 vCPUs (AMD EPYC).", "Our DFT code, r²SCAN single point with band energies (20 atoms, 48 k-points, bands at 4 k-points): 17 s on 4 vCPUs (AMD EPYC).", "Our DFT code, r²SCAN DFPT Γ-point phonons, permittivity and Born charges with their ground state (20 atoms, 84 k-points, 384-point k-mesh for the density and further k-points of its own for the field's response): 4.6 min on 16 vCPUs (AMD EPYC).", "Our DFT code, r²SCAN DFPT Γ-point phonons with their ground state (20 atoms, 330 k-points): 4.2 min on 16 vCPUs (AMD EPYC).", "pydefect, finite-size charge corrections, 26 runs: 3 to 4 s each on 4 vCPUs (AMD EPYC), summing to 93 s.", "Its runs, timed or not, include those on the perfect crystal, and the semilocal search for the defect's structures."]}}